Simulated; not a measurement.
{"material": "amorphous SiO₂/largely crystalline HfO₂ with an oxide layer of 75% Li and 25% Th", "family": "dipole layers between amorphous silica and largely crystalline hafnia", "design": {"dopant": "Th", "codopant": "Li", "share": 75}, "added_cations_1e14_per_cm2": {"Li": 5.44, "Th": 1.81}, "method": "Learned potentials made this structure. NEP89 quenched the two films, and PET-MAD relaxed them, and then, with every mass set to 25 u, melted the middle of the stack at 5000 K, held it at 3200 K for 4.5 ps, cooled it to 1400 K in 9 ps and then to 100 K, and relaxed it. r²SCAN at 500 eV (PAW, Γ point, dipole correction) then relaxed it for up to 12 steps, towards 0.12 eV/Å. Atoms tagged 0 stayed where the potentials put them, and those tagged 2 moved as one body. The undoped stacks' and crystalline oxides' values were calculated beforehand in the DFT code, with the same PAW files. A threshold shift is the vacuum step of a blank, which is the same stack with a layer of HfO₂, less this stack's.", "check_against_measurements": "This method missed its check: for six elements, differences between mean shifts were 0.32 V off, where 0.25 was allowed and predicting no change gives 0.44. That supports a large change's direction, and not its size. The other quantities are unchecked. No measured shift was compared for Li. No measured shift was compared for Th.", "limits": "There is no silicon channel, gate metal or fixed charge, and the layer was put at the interface by hand. The potentials have no explicit long-range electrostatics. PET-MAD's energies favour large dipoles more than r²SCAN's do, so it probably exaggerates differences between layers. The slab's free faces can set its gap. The melt's height is fixed by an assumed volume for each oxide, which the added thickness mostly repeats.", "note": "This is one small glass. Its step scatters from glass to glass by 0.6 to 1.2 V, depending on the layer, so only the mean of many is a prediction. A state's shares are as the DFT code divides it among the atoms, and another division would give other shares.", "zero_of_the_shifts": "The blank only adds HfO₂ to HfO₂, which should shift nothing, yet its vacuum step lies 0.26 ± 0.05 V from that of the stack with no layer, for an unknown cause. So the zero of these shifts is unsure by about that much, and those from the blank were mostly more negative than the measured ones.", "threshold_shift_of_all_cells_V": {"mean": -0.895, "standard_error": 0.072, "cells": 128, "mean_from_the_stack_with_no_layer": -0.631}, "r2SCAN": {"vacuum_step_hafnia_less_silica_eV": -0.93, "slab_gap_eV": 4.232, "highest_filled_state_shares": {"Si": 0.04, "O": 0.92, "Hf": 0.0, "Li": 0.02, "Th": 0.01}, "lowest_empty_state_shares": {"Si": 0.0, "O": 0.4, "Hf": 0.59, "Li": 0.0, "Th": 0.0}, "threshold_shift_V": -0.578, "largest_force_left_eV_per_angstrom": 0.053, "dopants": {"Li": {"effective_coordination_number": 2.69, "oxygen_bond_angstrom": 1.907, "share_of_its_oxygens_on_Si": 0.73, "share_of_its_oxygens_on_Hf": 0.33}, "Th": {"effective_coordination_number": 5.02, "oxygen_bond_angstrom": 2.313, "share_of_its_oxygens_on_Si": 0.57, "share_of_its_oxygens_on_Hf": 0.5}}, "Si_O_Si_bridges": 42, "oxygens_on_one_Si": 12, "O_O_bonds": 0}, "structure_from_the_learned_potentials": {"cell_angstrom": [10.5, 10.5, 28.0], "elements": "Si O O O O O O Si O Si O O Si O Si Si O O O O O O O Si O Si Si Si O Si O O Si O Si O O O Si Si O O O O O O Si Si O O O O O O Si Si O O O O O Si Si O O O O Si O Si O Si O Hf Hf O Hf Hf Hf O O Hf Hf O O Hf Hf O Hf O O O O O O O Hf O Hf Hf O O O Hf O O O O O O Hf O O Hf O O O Hf O O O Hf O O O Hf O Hf O O O O O O O Hf Hf O Hf Hf O O O O O Li Li O Li Li O Th O Li Li O Th O O", "tags": "000101010101000101100110101010011100000101101001111000110010110010111110122221212221221211212122211112212211221111111222222112211121212112212111111111111111111", "positions_angstrom": [[4.192, 7.309, 6.255], [10.113, 2.678, 6.931], [5.676, 0.878, 5.133], [5.396, 4.176, 11.719], [7.445, 2.252, 6.639], [5.793, 9.601, 12.457], [2.158, 2.069, 6.41], [5.018, 8.341, 11.756], [2.629, 6.923, 6.028], [3.534, 9.797, 15.364], [1.363, 6.406, 8.356], [3.47, 8.488, 12.165], [7.486, 5.762, 8.59], [6.693, 7.176, 8.476], [5.198, 10.013, 5.952], [8.335, 0.342, 9.808], [8.448, 8.192, 6.389], [7.265, 5.365, 10.182], [0.206, 8.135, 15.405], [10.499, 6.681, 5.988], [5.989, 3.708, 5.265], [3.203, 3.199, 10.581], [3.39, 3.372, 13.289], [3.377, 1.341, 7.205], [4.318, 0.641, 14.97], [1.363, 6.176, 6.728], [0.31, 0.78, 11.767], [5.959, 2.256, 6.015], [6.903, 1.256, 13.127], [1.162, 3.162, 7.091], [6.44, 9.789, 6.973], [10.496, 6.3, 11.084], [2.05, 8.812, 12.91], [9.423, 0.32, 11.023], [8.837, 1.728, 7.236], [5.156, 6.067, 5.896], [8.263, 9.516, 8.792], [6.666, 4.734, 7.635], [5.213, 7.354, 9.093], [0.058, 3.387, 13.856], [4.788, 8.552, 5.349], [4.74, 1.55, 11.743], [4.751, 5.97, 9.847], [4.737, 2.256, 7.116], [6.878, 0.538, 10.494], [1.644, 3.34, 8.647], [6.424, 5.077, 6.041], [6.097, 0.665, 11.902], [4.587, 5.685, 14.765], [1.128, 3.193, 15.124], [0.26, 1.907, 12.972], [8.926, 6.031, 7.906], [8.643, 1.626, 8.843], [3.774, 10.405, 6.621], [4.171, 3.079, 11.919], [0.12, 6.396, 12.633], [4.245, 7.67, 7.853], [7.83, 5.786, 5.541], [5.144, 8.562, 10.154], [1.404, 4.589, 6.405], [9.396, 7.146, 13.426], [9.274, 8.287, 14.634], [8.938, 6.659, 6.396], [8.978, 0.225, 6.624], [5.904, 1.607, 17.214], [2.813, 1.052, 8.703], [1.074, 9.874, 12.147], [2.245, 2.223, 9.691], [1.166, 1.513, 10.608], [5.838, 5.549, 11.02], [0.646, 4.887, 13.266], [8.029, 9.513, 7.181], [4.341, 9.39, 19.12], [9.602, 1.321, 22.44], [4.354, 9.154, 21.339], [0.855, 7.715, 22.864], [6.103, 1.319, 22.441], [0.847, 2.899, 17.39], [9.602, 6.57, 22.439], [8.951, 9.839, 14.234], [2.604, 8.038, 21.047], [7.852, 9.157, 21.342], [2.604, 6.567, 22.436], [7.801, 6.631, 19.065], [0.85, 5.275, 22.806], [0.853, 3.904, 21.338], [9.542, 5.439, 18.742], [7.848, 5.277, 22.813], [2.608, 0.359, 18.707], [2.658, 1.834, 17.176], [7.854, 2.469, 22.866], [0.978, 9.413, 19.02], [6.103, 2.79, 21.051], [0.906, 1.469, 18.97], [7.854, 7.719, 22.867], [4.352, 7.716, 22.865], [7.852, 3.907, 21.34], [2.754, 4.368, 17.024], [7.847, 8.07, 17.619], [6.116, 0.305, 18.777], [7.799, 9.416, 19.248], [2.603, 2.787, 21.045], [4.351, 2.466, 22.865], [4.408, 8.09, 17.511], [7.848, 0.028, 22.815], [9.591, 0.068, 20.855], [9.858, 1.576, 17.039], [9.485, 9.406, 17.339], [0.856, 2.466, 22.864], [2.599, 0.063, 20.854], [2.566, 5.608, 18.701], [0.836, 6.641, 18.91], [6.226, 9.48, 17.234], [4.388, 2.865, 17.648], [7.906, 1.425, 18.78], [6.086, 6.921, 17.203], [1.497, 7.278, 13.12], [0.854, 9.154, 21.338], [9.602, 8.042, 21.051], [6.098, 0.067, 20.855], [0.85, 0.025, 22.808], [4.353, 3.905, 21.338], [2.6, 5.313, 20.853], [7.765, 1.663, 15.572], [4.319, 1.445, 19.118], [6.103, 6.568, 22.44], [6.097, 5.316, 20.853], [6.127, 5.47, 18.725], [6.135, 4.089, 17.202], [4.318, 6.636, 18.944], [4.354, 0.025, 22.81], [9.548, 4.072, 17.238], [6.104, 8.04, 21.051], [4.336, 4.143, 19.196], [9.591, 5.317, 20.854], [7.859, 2.78, 17.272], [9.668, 0.325, 18.715], [9.603, 2.792, 21.051], [2.603, 1.318, 22.438], [0.646, 8.057, 17.38], [4.353, 5.274, 22.809], [7.825, 8.018, 15.446], [7.825, 4.121, 19.186], [0.924, 4.132, 19.086], [2.571, 7.073, 17.049], [10.429, 6.724, 9.385], [2.174, 5.237, 9.484], [4.605, 8.564, 15.384], [2.88, 1.894, 14.421], [7.572, 2.734, 13.962], [9.503, 6.857, 17.292], [2.688, 5.276, 14.8], [2.333, 9.574, 14.305], [9.556, 0.907, 15.219], [6.055, 6.771, 15.236], [5.746, 6.87, 12.029], [6.686, 10.362, 15.001], [9.052, 3.592, 14.147], [2.904, 9.707, 16.908]]}, "structure_after_r2SCAN": {"cell_angstrom": [10.5, 10.5, 28.0], "elements": "Si O O O O O O Si O Si O O Si O Si Si O O O O O O O Si O Si Si Si O Si O O Si O Si O O O Si Si O O O O O O Si Si O O O O O O Si Si O O O O O Si Si O O O O Si O Si O Si O Hf Hf O Hf Hf Hf O O Hf Hf O O Hf Hf O Hf O O O O O O O Hf O Hf Hf O O O Hf O O O O O O Hf O O Hf O O O Hf O O O Hf O O O Hf O Hf O O O O O O O Hf Hf O Hf Hf O O O O O Li Li O Li Li O Th O Li Li O Th O O", "tags": "000101010101000101100110101010011100000101101001111000110010110010111110122221212221221211212122211112212211221111111222222112211121212112212111111111111111111", "positions_angstrom": [[4.192, 7.309, 6.255], [10.113, 2.678, 6.931], [5.676, 0.878, 5.133], [5.426, 4.059, 11.633], [7.445, 2.252, 6.639], [5.933, 9.454, 12.436], [2.158, 2.069, 6.41], [5.126, 8.225, 11.735], [2.629, 6.923, 6.028], [3.693, 9.29, 15.213], [1.363, 6.406, 8.356], [3.583, 8.38, 12.096], [7.486, 5.762, 8.59], [6.693, 7.176, 8.476], [5.198, 10.013, 5.952], [8.386, 0.319, 9.794], [8.448, 8.192, 6.389], [7.316, 5.313, 10.161], [0.419, 7.463, 15.178], [10.499, 6.681, 5.988], [5.989, 3.708, 5.265], [3.224, 3.104, 10.596], [3.549, 3.039, 13.277], [3.377, 1.341, 7.205], [4.484, 0.152, 14.878], [1.363, 6.176, 6.728], [0.396, 0.577, 11.701], [5.959, 2.256, 6.015], [6.916, 1.094, 13.168], [1.162, 3.162, 7.091], [6.44, 9.789, 6.973], [10.81, 5.721, 10.879], [2.125, 8.561, 12.774], [9.503, 0.162, 10.96], [8.837, 1.728, 7.236], [5.156, 6.067, 5.896], [8.263, 9.516, 8.792], [6.666, 4.734, 7.635], [5.213, 7.354, 9.093], [0.21, 3.09, 13.828], [4.788, 8.552, 5.349], [4.805, 1.38, 11.634], [4.8, 5.951, 9.834], [4.737, 2.256, 7.116], [6.962, 0.504, 10.513], [1.644, 3.34, 8.647], [6.424, 5.077, 6.041], [6.163, 0.539, 11.903], [4.863, 5.214, 14.673], [1.288, 2.794, 15.059], [0.314, 1.58, 12.992], [8.926, 6.031, 7.906], [8.643, 1.626, 8.843], [3.774, 10.405, 6.621], [4.262, 2.906, 11.855], [0.374, 5.963, 12.432], [4.245, 7.67, 7.853], [7.83, 5.786, 5.541], [5.221, 8.548, 10.153], [1.404, 4.589, 6.405], [9.583, 6.698, 13.106], [9.48, 7.709, 14.425], [8.938, 6.659, 6.396], [8.978, 0.225, 6.624], [6.229, 0.852, 16.95], [2.813, 1.052, 8.703], [1.194, 9.674, 12.015], [2.236, 2.205, 9.686], [1.163, 1.461, 10.588], [5.873, 5.455, 10.978], [0.908, 4.526, 13.18], [8.029, 9.513, 7.181], [4.653, 8.649, 18.888], [9.909, 0.56, 22.226], [4.661, 8.393, 21.124], [1.162, 6.954, 22.649], [6.41, 0.558, 22.226], [1.139, 2.21, 17.221], [9.909, 5.809, 22.224], [9.139, 9.278, 14.104], [2.911, 7.277, 20.832], [8.159, 8.396, 21.128], [2.91, 5.806, 22.222], [8.089, 5.903, 18.837], [1.157, 4.514, 22.591], [1.16, 3.143, 21.123], [9.843, 4.754, 18.549], [8.155, 4.516, 22.598], [2.886, -0.333, 18.532], [2.926, 1.154, 16.992], [8.161, 1.708, 22.652], [1.26, 8.694, 18.821], [6.41, 2.029, 20.836], [1.201, 0.763, 18.826], [8.161, 6.958, 22.652], [4.659, 6.955, 22.65], [8.158, 3.146, 21.126], [3.118, 3.687, 16.86], [8.135, 7.35, 17.382], [6.418, -0.442, 18.567], [8.071, 8.668, 19.03], [2.91, 2.026, 20.831], [4.658, 1.705, 22.65], [4.704, 7.403, 17.233], [8.155, -0.733, 22.6], [9.898, -0.693, 20.641], [10.205, 0.856, 16.862], [9.77, 8.702, 17.141], [1.162, 1.705, 22.65], [2.905, -0.698, 20.64], [2.871, 4.899, 18.518], [1.142, 5.941, 18.686], [6.507, 8.776, 16.991], [4.692, 2.141, 17.423], [8.204, 0.685, 18.58], [6.375, 6.224, 16.98], [1.64, 7.008, 12.804], [1.16, 8.393, 21.124], [9.909, 7.281, 20.836], [6.405, -0.694, 20.64], [1.157, -0.736, 22.593], [4.66, 3.144, 21.123], [2.906, 4.552, 20.639], [8.166, 1.15, 15.378], [4.641, 0.722, 18.879], [6.41, 5.806, 22.225], [6.404, 4.555, 20.638], [6.406, 4.763, 18.508], [6.436, 3.363, 17.007], [4.604, 5.934, 18.688], [4.66, -0.736, 22.596], [9.841, 3.368, 17.089], [6.411, 7.279, 20.837], [4.655, 3.408, 18.989], [9.898, 4.556, 20.639], [8.175, 2.114, 17.144], [9.983, -0.392, 18.519], [9.91, 2.03, 20.836], [2.91, 0.557, 22.223], [0.919, 7.373, 17.158], [4.66, 4.513, 22.595], [8.09, 7.328, 15.243], [8.115, 3.396, 18.989], [1.238, 3.426, 18.9], [2.838, 6.386, 16.792], [10.399, 6.654, 9.365], [1.714, 5.191, 9.674], [4.762, 8.066, 15.133], [3.092, 1.481, 14.333], [7.843, 2.405, 13.974], [9.804, 6.149, 17.082], [2.952, 4.843, 14.78], [2.392, 9.207, 14.236], [9.867, 0.306, 14.995], [6.483, 6.09, 14.994], [5.83, 6.757, 12.011], [6.888, 9.954, 14.893], [9.226, 3.45, 14.082], [3.113, 9.039, 16.755]]}, "run_times": ["melt and quench of 2 cells with the learned potential PET-MAD, 64 runs (159 atoms): 2,558 to 6,768 s each on 4 vCPUs (AMD EPYC, Intel Xeon).", "r²SCAN relaxation, 128 runs (159 atoms): 116 to 1,027 s each on 16 vCPUs (AMD EPYC, Intel Xeon).", "HSE06 single point, 4 runs (159 atoms): 545 to 753 s each on 16 vCPUs (Intel Xeon)."]}